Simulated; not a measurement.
{"formula": "AgCu2SiSe4", "space_group": "I-42m", "property": "Bader charges", "method": {"name": "r²SCAN, with Bader's analysis of the density", "program": "our DFT code", "known_error": "In our tests on over 100 crystals, our DFT code's and VASP's mean charges of an element differed by 0.01 e in the median, and by about 0.3 e at most, in perchlorates, where our DFT code's match a calculation with all the electrons."}, "notes": ["A Bader charge is not an oxidation state: in a salt it's usually smaller, and in an alloy it also counts how the atoms share the space.", "Our own script averages the atoms' charges, and gives any maximum of the density on a bond between two like atoms of a non-metal or metalloid to those atoms.", "Electrons between the atoms, as in an electride, count as an atom's unless the density has a maximum there."], "caution": "The crystal's structure or ground state is in some doubt; see the notes after the results.", "values": {"mean_charges_e": {"Ag": 0.36, "Cu": 0.48, "Si": 2.1, "Se": -0.85}, "mean_basin_volumes_Å3": {"Ag": 22.1, "Cu": 14.9, "Si": 9.3, "Se": 28.5}}, "structure": {"cell": {"a": 5.75, "c": 10.584}, "sites": [["Ag", "2a", 0, 0, 0], ["Cu", "4d", 0, 0.5, 0.25], ["Si", "2b", 0, 0, 0.5], ["Se", "8i", 0.2261, 0.2261, 0.3697]], "relaxed_in": "r²SCAN", "starting_structure": "a calculated one from the Alexandria database"}, "ground_state": {"method": "r²SCAN", "program": "our DFT code", "energy_above_hull_meV_per_atom": 10, "magnetic_order": "none", "kind_of_order_is_decided_in_this_method": false}, "notes_on_the_results": {"notes": ["The remaining notes are on the crystal's structure and ground state.", "The magnetic order is undecided, since the lowest states are too close to rank with confidence."]}, "run_times": {"this_property": ["Our DFT code, r²SCAN single point with Bader charges (8 atoms, 600 k-points): 31 s on 4 vCPUs (AMD EPYC)."]}}